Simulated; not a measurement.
{"formula": "MoSeS", "space_group": "P-6m2", "property": "point defect", "of": {"defect": "Pm on Mo's site", "site": ["Mo", "1a", 0, 0, 0]}, "method": {"name": "r²SCAN+rVV10 supercell at one k-point, searched from several starting structures in PBEsol, corrected for its size, and set against HSE06's band edges, with the 4f electrons of Pm held in the core, as many as Pm³⁺ has", "program": "VASP 6.6.1, with our DFT code for the band edges and the permittivity, and pydefect 0.10.1 for the correction", "known_error": "This sort of defect wasn't checked systematically, but donors' levels deeper than 0.1 eV were 0.4 eV from measured ones on average, and anion vacancies' 0.6 eV; any level at which the 4f shell of Pm gains or loses an electron is missing, and so is any charge that needs one; formation energies were 0.5 eV off for Schottky and Frenkel pairs, nearly all in halides, and a like calculation of neutral oxygen vacancies was 0.8 eV off."}, "notes": ["The 4f electrons of Pm are held in the core, so any band edge, level or trapping that they would bring is left out."], "caution": "Some of these results are doubtful; see the notes after them.", "values": {"host_band_gap_eV": 0.99, "stable_charges": [0, -1], "further_charges_may_be_stable": true, "transition_levels": [{"charges": "0/-1", "above_valence_band_eV": 0.08, "below_conduction_band_eV": 0.91, "kind": "shallow acceptor"}], "formation_energy_with_fermi_level_at_valence_band_top_eV": {"0": 4.43, "-1": 4.51}, "formation_energy_with_fermi_level_in_mid_gap_eV": null, "growth_for_these_energies": {"favours_the_defect": "most", "chemical_potentials_from_elements_at_0_K_eV": {"Pm": -5.08, "Mo": -1.6}, "in_equilibrium_with": ["the phases into which the crystal would decompose, in its place", "solid MoS₂ from the Materials Project", "solid Mo₃Se₄S₂ from our own calculations", "solid PmSe₂ from the Materials Project"]}}, "structure": {"cell": {"a": 3.237, "c": 12.766}, "sites": [["Mo", "1a", 0, 0, 0], ["Mo", "1d", "1/3", "2/3", 0.5], ["Se", "2g", 0, 0, 0.3683], ["S", "2h", "1/3", "2/3", 0.1204]], "relaxed_in": "r²SCAN+rVV10", "starting_structure": "a calculated one from the Alexandria database"}, "ground_state": {"method": "r²SCAN+rVV10", "program": "our DFT code", "energy_above_hull_meV_per_atom": 13, "magnetic_order": "none"}, "notes_on_the_results": {"notes": ["Charges from +1 to −1 were calculated, in a supercell of 54 atoms whose images lie 9.7 Å apart. There, at one mean-value k-point, away from Γ, VASP relaxed ten defect structures with PBEsol, and then, with r²SCAN+rVV10, the best at each charge that the defect held. A relaxation stops, often at its first step in the second functional, once it is predicted to gain under 4 meV more in the first or 8 meV in the second, and that gain is counted. One that runs out of steps may have up to 50 meV left. The size correction (after Kumagai and Oba) uses a static permittivity of 6.4 to 15.8 by axis. Of two sites it is on the one that is lowest at a charge of −1, by 1.48 eV in PBEsol. Its other charges were started only there, and on another site its levels may differ.", "Aligned by the mean electrostatic potential, HSE06's valence-band top lies 0.25 eV below r²SCAN+rVV10's, and its conduction-band bottom 0.06 eV above r²SCAN+rVV10's, whose gap is 0.67 eV with the supercell's settings. Unless it is said below, a deep level stays put while those edges move, so its depth changes by that edge's shift.", "The level (0/−1) is shallow: no deeper state of its hole was found by a search that began in PBEsol, and a hydrogen-like model with a calculated band mass of 0.82 free-electron masses binds it by roughly 0.081 eV.", "At a charge of −1, it has 6 S at 2.66 Å, where Mo had 6 S at 2.42 Å.", "These energies put the crystal 13 meV per atom above its competing phases of other formulas, which is within the functional's error, so it is taken as level with them, which narrows the chemical potentials' range or fixes them.", "These numbers aren't settled, and are only for information. In mid-gap the formation energy came out at 4.02 eV.", "No charge more negative than −1 was calculated, though it may reach one, so a level may be missing, and the formation energy too high. This Pm has three valence electrons fewer than the Mo that it replaces, so the defect could take electrons as far as a charge of −3, and may well have further acceptor levels. Only the nearest neighbours are listed, so longer bonds may be left out.", "The remaining notes are on the crystal's structure and ground state.", "At its size, the gap in r²SCAN+rVV10 is typically 20 to 40% too narrow, by our tests, and can be under half the real one."]}, "run_times": {"this_property": ["Our DFT code, r²SCAN single point, 2 runs (6 atoms): 5 s (98 k-points) and 7 s (432 k-points) on 4 vCPUs (AMD EPYC).", "Our DFT code, r²SCAN single point with band energies, 3 runs (6 atoms): from 6 s (300 k-points, bands at 13 k-points) to 13 s (300 k-points, bands at 124 k-points) on 4 vCPUs (AMD EPYC), summing to 30 s.", "Our DFT code, HSE06 single point with band energies (6 atoms, 243 k-points, bands at 2 k-points): 40 s on 16 vCPUs (AMD EPYC).", "Our DFT code, HSE06 single point (6 atoms, 243 k-points): 28 s on 16 vCPUs (AMD EPYC).", "Our DFT code, r²SCAN DFPT Γ-point phonons, permittivity and Born charges with their ground state (6 atoms, 300 k-points, further k-points of its own for the field's response): 24 s on 16 vCPUs (AMD EPYC).", "pydefect, finite-size charge corrections, 11 runs: 2 to 3 s each on 4 vCPUs (AMD EPYC), summing to 29 s.", "Its runs, timed or not, include those on the perfect crystal, and any on an element, but not those behind its hull of competing phases."]}}